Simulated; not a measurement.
{"formula": "NiFe2(PO4)3", "space_group": "R-3c", "property": "phonon spectrum", "method": {"name": "harmonic phonons by finite displacements in r²SCAN+U", "program": "The DFT code for the forces and phonopy 4.13 for the interpolation, with our own scripts for the force constants and sums", "known_error": "In our tests on crystals that r²SCAN makes magnetic metals, the highest optical frequency at Γ, without any longitudinal shift, was typically 4% from the measured one and at worst 19% (12 crystals), but it gave a stable ferromagnet (hcp Co) a large imaginary mode in two programs."}, "notes": ["The force constants are from frozen waves at 4 distinct wavevectors, on a superlattice that is at least 16 Å across.", "The electrons are smeared by 0.15 eV, which weakens any anomaly that comes from the Fermi surface.", "The sums over the modes are given whether or not the crystal survives to each temperature, and leave out anharmonicity, thermal expansion, the electrons' part and the spins' part.", "The k-points can move a metal's low modes far: in our tests a denser mesh raised one by half in one metal, and made a large imaginary one real in another.", "An instability that the Fermi surface causes between the calculated wavevectors could be missed, as could a weak one to a uniform strain.", "The Debye temperature is that of a Debye spectrum with the same mean frequency, and can lie far from the usual one, which rests on the sound waves.", "The dispersion's lines are in the reciprocal axes of the conventional cell, and run from Γ up to the wave that doubles the primitive cell. A point with * is interpolated, which is least sure for the lowest branches, and can make a real mode imaginary. Only the lowest and the highest modes are listed, and … stands for the rest.", "Wavevectors q are in the reciprocal axes of the conventional cell.", "The remaining notes are on the crystal's structure and ground state.", "r²SCAN+U can choose the wrong magnetic order, or give one to a crystal that really has none."], "caution": "Some of these results are doubtful; see the notes after them.", "values": {"has_imaginary_modes": false, "highest_frequency_cm-1": 1058, "optical_frequencies_at_gamma_cm-1": [84, 84, 92, 92, 101, 106, 130, 146, 146, 146, 146, 151, 151, 163, 165, 165, 165, 176, 187, 192, 192, 199, 199, 200, 208, 208, 216, 220, 220, 232, 232, 233, 242, 242, 257, 257, 260, 261, 265, 289, 293, 305, 305, 315, 315, 331, 331, 345, 345, 351, 364, 374, 374, 405, 410, 410, 429, 439, 439, 442, 442, 457, 472, 488, 488, 490, 491, 493, 493, 497, 497, 510, 514, 515, 515, 596, 596, 596, 609, 609, 614, 929, 929, 936, 936, 942, 942, 948, 948, 957, 972, 982, 989, 1024, 1028, 1028, 1036, 1039, 1039, 1045, 1045, 1045, 1055, 1055, 1058], "frequencies_at_zone_boundary_cm-1": {"q = (1/2, 0, 1/2)": [61, 61, 82, 82, 87, 87, 100, 100, 121, 121, 134, 134, 149, 149, 153, 153, 161, 161, 167, 167, 171, 171, 179, 179, 189, 189, 201, 201, 220, 220, 223, 223, 231, 231, 242, 242, 243, 243, 250, 250, 268, 268, 307, 307, 314, 314, 317, 317, 329, 329, 337, 337, 344, 344, 376, 376, 396, 396, 424, 424, 442, 442, 448, 448, 458, 458, 479, 479, 489, 489, 494, 494, 499, 499, 511, 511, 518, 518, 598, 598, 601, 601, 610, 610, 929, 929, 931, 931, 936, 936, 944, 944, 976, 976, 980, 980, 1028, 1028, 1031, 1031, 1038, 1038, 1042, 1042, 1050, 1050, 1055, 1055], "q = (0, 1/2, 1)": [69, 82, 83, 83, 87, 95, 107, 114, 115, 116, 122, 131, 133, 135, 141, 149, 159, 161, 161, 169, 171, 173, 184, 187, 201, 202, 203, 211, 215, 221, 223, 223, 225, 234, 235, 245, 246, 253, 254, 255, 257, 273, 300, 302, 304, 307, 313, 318, 320, 333, 337, 339, 347, 349, 379, 380, 391, 402, 418, 430, 440, 442, 443, 453, 457, 460, 477, 484, 486, 490, 492, 498, 501, 501, 505, 513, 520, 522, 595, 601, 603, 605, 606, 609, 921, 927, 933, 937, 937, 940, 940, 943, 976, 979, 982, 985, 1023, 1028, 1033, 1035, 1036, 1037, 1042, 1043, 1044, 1048, 1053, 1055], "q = (0, 0, 3/2)": [79, 79, 79, 79, 96, 96, 96, 96, 116, 116, 139, 139, 149, 149, 149, 149, 155, 155, 176, 176, 176, 176, 181, 181, 190, 190, 212, 212, 212, 212, 234, 234, 234, 234, 234, 234, 244, 244, 244, 244, 256, 256, 295, 295, 318, 318, 318, 318, 331, 331, 331, 331, 349, 349, 393, 393, 393, 393, 417, 417, 441, 441, 441, 441, 464, 464, 489, 489, 489, 489, 493, 493, 507, 507, 507, 507, 512, 512, 602, 602, 602, 602, 602, 602, 933, 933, 933, 933, 944, 944, 944, 944, 968, 968, 987, 987, 1031, 1031, 1035, 1035, 1035, 1035, 1040, 1040, 1049, 1049, 1049, 1049]}, "dispersion_cm-1": {"(ζ, 0, 0)": {"ζ = 0": [0, 0, 0, 84, 84, 92, 92, 101, 106, 130, 145, 145, 146, 146, 151, 151, 163, 165, 165, 165, 176, 187, 192, 192, "…", 1036, 1039, 1039, 1045, 1045, 1045, 1055, 1055, 1058], "ζ = 3/4*": [69, 72, 77, 78, 93, 98, 100, 111, 122, 126, 133, 136, 136, 141, 144, "…", 1044, 1044, 1052, 1052, 1053], "ζ = 3/2": [69, 82, 83, 83, 87, 95, 107, 114, 115, 116, 122, 131, 133, 135, 141, "…", 1043, 1044, 1048, 1053, 1055]}, "(ζ, ζ, 0)": {"ζ = 0": [0, 0, 0, 84, 84, 92, 92, 101, 106, 130, 145, 145, 146, 146, 151, 151, 163, 165, 165, 165, 176, 187, 192, 192, "…", 1036, 1039, 1039, 1045, 1045, 1045, 1055, 1055, 1058], "ζ = 1/3*": [58, 63, 73, 74, 86, 87, 93, 102, 123, 123, 126, 134, 142, 143, 153, "…", 1044, 1046, 1049, 1055, 1056], "ζ = 1/2": [69, 82, 83, 83, 87, 95, 107, 114, 115, 116, 122, 131, 133, 135, 141, "…", 1043, 1044, 1048, 1053, 1055]}, "(0, 0, ζ)": {"ζ = 0": [0, 0, 0, 84, 84, 92, 92, 101, 106, 130, 145, 145, 146, 146, 151, 151, 163, 165, 165, 165, 176, 187, 192, 192, "…", 1036, 1039, 1039, 1045, 1045, 1045, 1055, 1055, 1058], "ζ = 3/4*": [42, 42, 81, 81, 84, 96, 96, 102, 120, 126, 126, 129, 148, 148, 154, 154, 155, 162, 162, 166, 177, 187, 187, 187, "…", 1038, 1038, 1040, 1046, 1046, 1051, 1054, 1054], "ζ = 3/2": [79, 79, 79, 79, 96, 96, 96, 96, 116, 116, 139, 139, 149, 149, 149, 149, 155, 155, 176, 176, 176, 176, 181, 181, 190, 190, 212, 212, 212, 212, 234, 234, 234, 234, 234, 234, 244, 244, 244, 244, 256, 256, 295, 295, "…", 987, 987, 1031, 1031, 1035, 1035, 1035, 1035, 1040, 1040, 1049, 1049, 1049, 1049]}}, "density_of_states": {"bin_width_cm-1": 100, "percent_of_modes": [6, 18, 16, 14, 14, 7, 4, 0, 0, 11, 11]}, "mean_frequency_cm-1": 461, "mean_frequency_by_element_cm-1": {"Ni": 178, "Fe": 248, "P": 592, "O": 487}, "debye_temperature_of_the_mean_frequency_K": 883, "widest_gap_cm-1": 307, "branch_groups": [{"branches": 42, "range_cm-1": [0, 276], "kinetic_energy_percent": {"O": 59, "Fe": 18, "Ni": 14}}, {"branches": 12, "range_cm-1": [289, 364], "kinetic_energy_percent": {"O": 60, "Fe": 29}}, {"branches": 6, "range_cm-1": [373, 430], "kinetic_energy_percent": {"O": 92}}, {"branches": 18, "range_cm-1": [437, 522], "kinetic_energy_percent": {"O": 71, "P": 26}}, {"branches": 6, "range_cm-1": [595, 614], "kinetic_energy_percent": {"O": 64, "P": 32}}, {"branches": 8, "range_cm-1": [921, 948], "kinetic_energy_percent": {"O": 70, "P": 30}}, {"branches": 4, "range_cm-1": [957, 989], "kinetic_energy_percent": {"O": 75, "P": 25}}, {"branches": 12, "range_cm-1": [1023, 1058], "kinetic_energy_percent": {"O": 76, "P": 24}}], "zero_point_energy_meV_per_atom": 85.6, "vibrational_free_energy_meV_per_atom": {"50 K": 86, "100 K": 84, "200 K": 76, "298 K": 62, "600 K": -14, "1000 K": -167}, "vibrational_entropy_J_per_K_mol_atoms": {"50 K": 1.0, "100 K": 4.1, "200 K": 11.0, "298 K": 17.0, "600 K": 30.7, "1000 K": 42.4}, "isochoric_heat_capacity_J_per_K_mol_atoms": {"50 K": 2.4, "100 K": 6.9, "200 K": 13.2, "298 K": 16.9, "600 K": 21.9, "1000 K": 23.7}, "isochoric_specific_heat_at_298_K_J_per_g_K": 0.668, "mean_on_site_force_constant_N_per_m": {"Ni": 126, "Fe": 247, "P": 831, "O": 321}, "rms_displacement_along_one_axis_at_298_K_Å": {"Ni": 0.081, "Fe": 0.072, "P": 0.07, "O": 0.104}, "rms_displacement_along_one_axis_at_0_K_Å": {"Ni": 0.043, "Fe": 0.04, "P": 0.04, "O": 0.061}, "rms_displacement_by_axis_at_298_K_Å": {"Ni": {"c": 0.069, "perpendicular to c": 0.086}, "Fe": {"c": 0.067, "perpendicular to c": 0.075}, "P": {"c": 0.078, "perpendicular to c": 0.066}, "O": {"c": 0.103, "perpendicular to c": 0.105}}}, "structure": {"cell": {"a": 8.539, "c": 20.383}, "sites": [["Ni", "6b", 0, 0, 0], ["Fe", "12c", 0, 0, 0.144], ["P", "18e", 0.2966, 0, 0.25], ["O", "36f", 0.0092, 0.2014, 0.3116], ["O", "36f", 0.0148, 0.1802, 0.926]], "relaxed_in": "r²SCAN+U (U = 2.4 eV on Ni and 2.5 eV on Fe)", "starting_structure": "a calculated one from the Materials Project"}, "ground_state": {"method": "r²SCAN+U", "program": "dft", "energy_above_hull_meV_per_atom": 67, "magnetic_order": "ferromagnetic"}, "notes_on_the_results": {"notes": ["The zone's boundary is listed only where a wave doubles the cell. The softest mode there has 65% of its kinetic energy on O, 17% on Fe and 11% on P. O moves furthest.", "It's calculated as a metal, without LO–TO splitting, so if the real crystal has a gap, the top of each band of modes may be too low.", "The forces are those of its calculated ferromagnetic order at 0 K.", "The remaining notes are on the crystal's structure and ground state.", "The ground state's Fermi level lies about 0.2 eV below a gap of about 2.4 eV, with 2 holes between them for every 36 atoms.", "The crystal comes out as a metal with its U, which suits insulators: a U favours moments, and an order of charges or orbitals that would open a gap can be missed."]}, "run_times": {"this_property": ["r²SCAN+U single point, 88 runs (spin-polarised): from 45 s (36 atoms, 128 k-points) to 12 min (72 atoms, 64 k-points) on 16 vCPUs, summing to 7.3 h.", "phonopy, phonon spectrum and thermal properties from given force constants (36 atoms): 2 s on 4 vCPUs (AMD EPYC).", "phonopy, phonon density of states from given force constants (36 atoms): 2 s on 4 vCPUs (AMD EPYC).", "phonopy, phonon dispersion from given force constants (36 atoms): 1 s on 4 vCPUs (AMD EPYC).", "Together these used 117 vCPU-hours."]}}